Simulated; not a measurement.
{"formula": "BiCoS2", "space_group": "R-3m", "property": "band gap", "method": {"name": "HSE06, without phonons or spin–orbit coupling, but for the values that name the coupling", "program": "dft", "known_error": "In our tests HSE06 closed several narrow gaps, of up to 0.3 eV, and an optical one of 0.75 eV. A zero can also be false where the real crystal has a lower symmetry."}, "notes": ["The calculation keeps the crystal's symmetry, so it could miss a gap that needs orbitals or charges to order, or atoms to pair."], "values": {"band_gap_eV": 0.0, "band_gap_with_spin_orbit_eV": 0.0}, "structure": {"cell": {"a": 3.402, "c": 23.742}, "sites": [["Bi", "3a", 0, 0, 0], ["Co", "3b", 0, 0, 0.5], ["S", "6c", 0, 0, 0.1191]], "relaxed_in": "r²SCAN", "starting_structure": "a calculated one from the Alexandria database"}, "ground_state": {"method": "r²SCAN", "program": "dft", "energy_above_hull_meV_per_atom": 39, "band_gap_eV": 0.0, "band_gap_with_spin_orbit_eV": 0.0, "magnetic_order": "none"}, "notes_on_the_results": {"notes": ["When HSE06 is made self-consistent with spin–orbit coupling, there is still no gap."]}, "run_times": {"this_property": ["HSE06 single point with band energies (4 atoms, 256 k-points, bands at 3 k-points): 16 s on 16 vCPUs (AMD EPYC).", "HSE06 single point (4 atoms, 256 k-points): 11 s on 16 vCPUs (AMD EPYC).", "r²SCAN+SOC single point with band energies (4 atoms, 432 k-points, with a search for the band edges over many further k-points): 10 s on 16 vCPUs (AMD EPYC).", "HSE06+SOC single point with band energies (4 atoms, 256 k-points, bands at 1 k-point): 38 s on 16 vCPUs (AMD EPYC).", "Together these used 20 vCPU-minutes."]}}